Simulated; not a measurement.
{"formula": "MnZrO3", "space_group": "R-3", "property": "relaxed structure and formation energy", "method": {"name": "r²SCAN+U (U = 1.7 eV on Mn)", "program": "dft", "known_error": "On oxides and halides with a U in our tests, it missed measured formation enthalpies by 0.03 eV per atom and volumes by 1% on average. Its competing phases and elements may have used any of our builds. Put on one zero, their energies agreed within 0.13 meV per atom in nine of ten, but about one magnetic run in fifty ended in another state."}, "notes": ["A learned potential took the relaxation's first steps, and DFT finished it. No distortion of lower symmetry was looked for, except any that an order of spins or orbitals brings, so the crystal may be unstable against one.", "The hull is built from a list of measured and predicted phases of these elements, in the same method. Most of those were relaxed by a learned potential and then loosely by DFT, which in a few left the potential's cell as it was.", "The energies of the metals with a U, and of O₂, F₂ and Cl₂, each have a shift that is fitted to measured formation enthalpies.", "The formation energy is relative to Mn's fitted energy, ω-Zr (not its usual form) and O₂'s fitted energy.", "The relaxed crystal is itself among the listed phases, one from the Materials Project.", "In our tests on oxides of divalent Mn or Ni, the gap in r²SCAN with a U was mostly too narrow, by up to 1.8 eV.", "r²SCAN+U can choose the wrong magnetic order, or give one to a crystal that really has none."], "structure": {"cell": {"a": 5.44, "c": 14.436}, "sites": [["Mn", "6c", 0, 0, 0.14], ["Zr", "6c", 0, 0, 0.3551], ["O", "18f", 0.0142, 0.3064, 0.2534]], "relaxed_in": "r²SCAN+U (U = 1.7 eV on Mn)", "before_relaxation": {"source": "a calculated one from the Materials Project", "space_group": "R-3", "cell": {"a": 5.496, "c": 14.65}, "sites": [["Mn", "6c", 0, 0, 0.1408], ["Zr", "6c", 0, 0, 0.3551], ["O", "18f", 0.0143, 0.3064, 0.2533]]}}, "values": {"formation_energy_eV_per_atom": -3.052, "energy_above_hull_meV_per_atom": 40, "band_gap_eV": 3.63, "gap_is_direct": false, "least_direct_gap_eV": 3.7, "density_g_per_cm3": 5.23, "volume_Å3_per_atom": 12.33, "magnetic_order": "antiferromagnetic", "kind_of_order_is_decided_in_this_method": true, "net_moment_μB_per_formula_unit": 0.0, "dimensions_of_bonding": 3, "is_polar": false, "nearest_neighbours_Å": {"Zr–O": 2.04, "Mn–O": 2.15}, "neighbours": {"Mn": "6 O (3 at 2.15 and 3 at 2.31 Å) [MnO₆ octahedron, angles 75 to 105°]", "Zr": "6 O (3 at 2.04 and 3 at 2.19 Å) [ZrO₆ octahedron, angles 80 to 104°]", "O": "2 Zr at 2.04 and 2.19 Å and 2 Mn at 2.15 and 2.31 Å"}, "shortest_distances_of_other_pairs_Å": {"Mn–Zr": 3.1, "Zr–Zr": 3.2, "Mn–Mn": 3.23}, "lowest_mixture_of_other_formulas": [{"formula": "ZrO2", "space_group": "P2_1/c", "share_of_atoms": 0.6, "formation_energy_eV_per_atom": -3.841, "structure_is_from": "the Materials Project"}, {"formula": "MnO", "space_group": "Fm-3m", "share_of_atoms": 0.4, "formation_energy_eV_per_atom": -1.97, "structure_is_from": "the Materials Project"}], "energy_above_that_mixture_meV_per_atom": 40}, "notes_on_the_results": {"notes": ["Through its 6 O, Mn shares a face with 1 Zr, edges with 3 Mn, and corners with 9 Zr. Through its 6 O, Zr shares a face with 1 Mn, edges with 3 Zr, and corners with 9 Mn.", "Another structure of this formula, one from the Materials Project in space group R3c, lies 12 meV per atom below the crystal. That structure has a formation energy of −3.064 eV per atom and 12.2 Å³ per atom, and is listed with 10 atoms in its primitive cell. On its own mesh of k-points, that structure's gap is 3.7 eV in r²SCAN+U (a full calculation may find another magnetic order, and a gap that differs by about 1 eV).", "Occupations of the d shells' natural orbitals, out of 1 for each spin, with U = 1.7 eV on Mn: Mn, majority 1.00 × 2, 0.99 × 3 and minority 0.08 × 2, 0.03 × 3.", "The band gap is indirect, from a point near k = (0.34, 0.04, 0.64) to a point near k = (0.11, 0.39, 0.56). The least direct gap lies at a point near k = (0.17, 0.33, 0.33). Here k is in the reciprocal axes of the conventional cell."]}, "run_times": {"relaxation_and_ground_state": ["The learned potential PET-OMat, first guess at the structure, which DFT may not use (10 atoms): 8 s on 4 vCPUs (Intel Xeon).", "r²SCAN+U single point, 7 runs (spin-polarised): from 8 s (10 atoms, 108 k-points, light settings) to 11 s (20 atoms, 49 k-points, light settings) on 4 vCPUs, summing to 66 s.", "r²SCAN+U single point, 6 runs (spin-polarised): from 6 s (10 atoms, 7×7×7 k-mesh) to 12 s (20 atoms, 64 k-points, light settings) on 16 vCPUs (AMD EPYC), summing to 52 s.", "r²SCAN+U relaxation, 2 runs (10 atoms, spin-polarised): 9 s (98 k-points, 6 steps) and 15 s (7×7×7 k-mesh, 4 steps) on 16 vCPUs (AMD EPYC).", "r²SCAN+U single point with band energies, 3 runs (10 atoms, 7×7×7 k-mesh, spin-polarised): from 8 s (bands at 19 k-points) to 14 s (bands at 90 k-points) on 16 vCPUs (AMD EPYC), summing to 32 s.", "Together these used 34 vCPU-minutes."]}}